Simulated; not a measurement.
{"formula": "Pd3Pt", "space_group": "Cmmm", "property": "optical response and colour of a metal", "method": {"name": "r²SCAN", "program": "dft", "known_error": "In our tests on 21 metals, its reflectance near 633 nm missed the measured one by 4 percentage points in the median, but by 19 to 28 in copper, TiN and AuAl₂, and in an earlier test by 38 in VN."}, "notes": ["The spectrum is that of independent particles, without local fields or spin–orbit coupling. The free electrons' damping isn't calculated, but taken as 0.1 eV. The transitions between bands are smeared by 0.1 eV, and their lifetimes, which would smooth peaks and dips, are left out.", "A reflectance is a flat surface's at normal incidence, and the colour is that of its mirror reflection in daylight. They and ε are means over polarisations. The film is free-standing and has that mean ε, and the sunlight is AM1.5G. The sphere is far smaller than the wavelength, and a value for a range is a mean over photon energy.", "These are the figures of the magnetic order that is given, and can change much with that order. The plasma energy and colour can be far off if the moments are false.", "The lowest plasmon is taken as the first energy at which ε₁ rises through zero with an ε₂ under 2, or under 5 if that zero is sharp.", "The remaining notes are on the crystal's structure and ground state.", "The magnetic orders were compared without spin–orbit coupling, which is strong on Pt, and can change which is lowest."], "caution": "The crystal's structure or ground state is in some doubt; see the notes after the results.", "values": {"unscreened_plasma_energy_of_free_electrons_eV": 6.86, "least_unscreened_plasma_energy_over_polarisations_eV": 6.66, "polarisation_of_plasmon_and_onset": "none, as they are those of the mean ε", "lowest_plasmon_eV": null, "interband_onset_eV": null, "reflectance_percent": {"450 nm": 69, "550 nm": 72, "633 nm": 75, "650 nm": 76}, "permittivity_at_633_nm": {"ε1": -19, "ε2": 19}, "interband_ε2": {"0.5 eV": 91, "0.75 eV": 56, "1 eV": 44, "1.25 eV": 37, "1.5 eV": 30, "2 eV": 18, "3 eV": 10, "5 eV": 4.4}, "plasmonic_quality_−ε1/ε2_at_633_nm": 1.0, "colour_CIELAB": {"L*": 88, "a*": 1, "b*": 3, "C*": 3}, "sunlight_absorbed_by_an_opaque_piece_percent": 22, "daylight_through_a_10_nm_film_percent": 21, "width_of_hyperbolic_range_eV": 0.0, "absorption_of_a_small_sphere_in_water_um2_per_um3": {"400 to 700 nm": 13, "700 to 1350 nm": 2.4}, "mean_interband_ε2_from_800_to_2500_nm": 47}, "structure": {"cell": {"a": 5.54, "b": 7.861, "c": 2.76}, "sites": [["Pd", "2a", 0, 0, 0], ["Pd", "4f", 0.25, 0.25, 0.5], ["Pt", "2b", 0.5, 0, 0]], "relaxed_in": "r²SCAN", "starting_structure": "a calculated one, made by putting other elements into a structure from the Materials Project or the Crystallography Open Database and relaxing it with the learned potential PET-OMat"}, "ground_state": {"method": "r²SCAN", "program": "dft", "energy_above_hull_meV_per_atom": 0, "magnetic_order": "ferromagnetic"}, "notes_on_the_results": {"notes": ["The free electrons' plasma energy is 6.86 eV (6.7 along a, 6.7 along b and 7.2 along c). The mean ε₁ first rises through zero at 7.69 eV, but with an ε₂ of 2.2 that is too damped to count as a plasmon. With such a loss a zero counts only if its width is under a fifth of its energy, and this one's width is 4.16 eV. The mean ε has no plasmon up to 24 eV.", "The mean ε₂ of the transitions between bands is already over 1 at 0.3 eV, the lowest energy that is looked at, so no onset is given.", "The absorption of a small sphere of it in water has no strong, clear peak between 0.5 and 5 eV, but rises to 118 μm² per μm³ by 5 eV. The sphere's plasmon needs ε₁ near −3.5 and a small ε₂.", "From 7.67 eV to 7.72 eV, ε₁ is negative for one polarisation and positive for another. But to count as hyperbolic it has to be larger in size than ε₂ in both, and no such range is 0.05 eV wide. Within that stretch it comes nearest at 7.70 eV, where ε is 0.04 + 2.2i along a, 0.01 + 2.2i along b and −0.03 + 2.1i along c.", "The remaining notes are on the crystal's structure and ground state.", "DFT often gives a metal weak moments that the real one lacks, so this one's may not be real."]}, "run_times": {"this_property": ["r²SCAN single point with independent-particle optics (4 atoms, 3,456 k-points, 40 empty bands, spin-polarised): 7.6 min on 16 vCPUs (AMD EPYC)."]}}